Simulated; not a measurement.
{"formula": "Y2RuSnSi", "space_group": "C2/m", "property": "optical response and colour of a metal", "method": {"name": "r²SCAN", "program": "dft", "known_error": "In our tests on 21 metals, its reflectance near 633 nm missed the measured one by 4 percentage points in the median, but by 19 to 28 in copper, TiN and AuAl₂, and in an earlier test by 38 in VN."}, "notes": ["The spectrum is that of independent particles, without local fields or spin–orbit coupling. The free electrons' damping isn't calculated, but taken as 0.1 eV. The transitions between bands are smeared by 0.1 eV, and their lifetimes, which would smooth peaks and dips, are left out.", "A reflectance is a flat surface's at normal incidence, and the colour is that of its mirror reflection in daylight. They and ε are means over polarisations. The film is free-standing and has that mean ε, and the sunlight is AM1.5G. The sphere is far smaller than the wavelength, and a value for a range is a mean over photon energy.", "The lowest plasmon is taken as the first energy at which ε₁ rises through zero with an ε₂ under 2, or under 5 if that zero is sharp. The strongest peak of energy loss can lie far higher. Over 8 eV ε₁ often grazes zero, so the plasmon can be many eV wide, and another zero could have counted. Its energy hasn't been tested against measurement."], "structure": {"cell": {"a": 10.949, "b": 4.286, "c": 10.606, "beta": 118.43}, "sites": [["Y", "4i", 0.0011, 0, 0.1579], ["Y", "4i", 0.1889, 0, 0.6252], ["Ru", "4i", 0.2642, 0, 0.1156], ["Sn", "4i", 0.4799, 0, 0.6284], ["Si", "4i", 0.346, 0, 0.9375]], "relaxed_in": "r²SCAN", "starting_structure": "a calculated one from the Open Quantum Materials Database"}, "values": {"unscreened_plasma_energy_of_free_electrons_eV": 2.22, "least_unscreened_plasma_energy_over_polarisations_eV": 1.71, "polarisation_of_plasmon_and_onset": "in the direction in which the crystal conducts best", "lowest_plasmon_eV": 15.53, "interband_onset_eV": null, "reflectance_percent": {"450 nm": 46, "550 nm": 44, "633 nm": 44, "650 nm": 43}, "permittivity_at_633_nm": {"ε1": 7.3, "ε2": 15}, "interband_ε2": {"0.5 eV": 31, "0.75 eV": 29, "1 eV": 24, "1.25 eV": 18, "1.5 eV": 15, "2 eV": 15, "3 eV": 13, "5 eV": 9.7}, "colour_CIELAB": {"L*": 72, "a*": 1, "b*": -2, "C*": 2}, "sunlight_absorbed_by_an_opaque_piece_percent": 53, "daylight_through_a_10_nm_film_percent": 29, "width_of_hyperbolic_range_eV": 0.0, "absorption_of_a_small_sphere_in_water_um2_per_um3": {"400 to 700 nm": 14, "700 to 1350 nm": 6.2}, "mean_interband_ε2_from_800_to_2500_nm": 24}, "ground_state": {"method": "r²SCAN", "program": "dft", "energy_above_hull_meV_per_atom": 54, "magnetic_order": "none"}, "notes_on_the_results": {"notes": ["The free electrons' plasma energy is 2.22 eV (2.6 along b, 2.2 at 5° from a and 1.7 nearly perpendicular to the ab plane). The plasmon is given for light polarised in the direction in which the crystal conducts best. That polarisation's ε₁ first rises through zero at 0.53 eV, but with an ε₂ of 29 that is too damped to count as a plasmon. The lowest zero that is sharp, or has little loss, is the plasmon at 15.53 eV.", "For light polarised in the direction in which the crystal conducts best, the ε₂ of the transitions between bands is already over 1 at 0.3 eV, the lowest energy that is looked at, so no onset is given. A clear window, in which it stays under 1 just above the plasmon, is looked for only where the plasmon lies under 5 eV.", "At 633 nm, depending on the polarisation, the reflectance runs from 39 to 47%, a contrast of 9 points by the unrounded values.", "The absorption of a small sphere of it in water has no strong, clear peak between 0.5 and 5 eV, but rises to 48 μm² per μm³ by 5 eV. The sphere's plasmon needs ε₁ near −3.5 and a small ε₂.", "From 4.85 eV to 5.58 eV, ε₁ is negative for one polarisation and positive for another, and that is the widest of several such stretches. But to count as hyperbolic it has to be larger in size than ε₂ in both, and no such range is 0.05 eV wide. Within that stretch it comes nearest at 5.40 eV, where ε is −0.74 + 7.6i at 9° from a and 0.82 + 9.4i along b."]}, "run_times": {"this_property": ["r²SCAN single point with independent-particle optics (10 atoms, 300 k-points, 150 bands, k·p interpolation between the k-points): 49 s on 16 vCPUs (AMD EPYC)."]}}